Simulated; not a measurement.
{"formula": "TbErAg2Se4", "space_group": "Cmm2", "property": "point defect", "of": {"defect": "Mg on Tb's site"}, "method": {"name": "HSE06 supercell at one k-point, with the atoms held where r²SCAN left them after a search in PBEsol, and corrected for its size", "program": "VASP 6.6.1, with our DFT code for the band gap and the permittivities, and pydefect 0.10.1 for the correction"}, "notes": ["Charges from +1 to −1 were calculated, in a supercell of 48 atoms whose images lie 9.6 Å apart. There, at one mean-value k-point, away from Γ, VASP relaxed eight defect structures with PBEsol, and then, with r²SCAN, the best at each charge that the defect held. A relaxation stops, often at its first step in the second functional, once it is predicted to gain under 4 meV more in the first or 8 meV in the second, and that gain is counted. One that runs out of steps may have up to 50 meV left. The size correction (after Kumagai and Oba) uses a static permittivity of 17.3 to 17.9 by axis.", "Only the nearest neighbours are listed, so longer bonds may be left out.", "A shallow level's depth isn't the hybrid's own, since the model takes its mass and permittivity from the study in r²SCAN.", "The remaining notes are on the crystal's structure and ground state.", "Tb and Er are calculated as trivalent, with their 4f electrons held in the core, so those moments and levels are left out. Their PAW files are pslibrary's, regenerated with an added f projector that was set by agreement with VASP.", "r²SCAN puts Cu's and Ag's filled d levels too high, so such a compound's gap is typically 0.6 to 1.1 eV too narrow, and can close."], "caution": "Some of these results are doubtful; see the notes after them.", "values": {"host_band_gap_eV": 1.82, "stable_charges": [0, -1], "transition_levels": [{"charges": "0/-1", "above_valence_band_eV": 0.02, "below_conduction_band_eV": 1.8, "kind": "shallow acceptor"}]}, "structure": {"cell": {"a": 9.553, "b": 9.552, "c": 4.262}, "sites": [["Ag", "4c", 0.25, 0.25, 0], ["Tb", "2a", 0, 0, 0.2108], ["Er", "2b", 0, 0.5, 0.7845], ["Se", "4d", 0.204, 0, 0.7191], ["Se", "4e", 0, 0.3005, 0.2757]], "relaxed_in": "r²SCAN", "starting_structure": "a calculated one from the Open Quantum Materials Database"}, "ground_state": {"method": "r²SCAN", "program": "our DFT code", "energy_above_hull_meV_per_atom": 0, "magnetic_order_without_4f_moments": "none"}, "notes_on_the_results": {"notes": ["VASP then ran HSE06 on two of the defect's structures and on the perfect cell, with the atoms held. Those are the states that were stable in r²SCAN or might become so, and the hybrid hasn't tested any other charge. The valence-band top is the perfect cell's highest level, moved by r²SCAN's step from its k-point to the true top, and the gap of 1.8 eV is HSE06's by our DFT code. The 4f electrons of Tb and Er are held in the core, so any band edge, level or trapping that they would bring is left out.", "As the Fermi level rises through the gap, the defect's charge goes from 0 to −1. (0/−1) is shallow: no deeper state of its hole was found, and a hydrogen-like model with a calculated band mass of 0.56 free-electron masses binds it by roughly 0.024 eV. No positive state was found to be stable in the gap.", "Counting from the valence-band top, the study from r²SCAN's energies, in the same gap, has (0/−1) shallow, about 0.024 eV from the valence-band top by a hydrogen-like model.", "At a charge of −1, it has 6 Se at 2.81 to 2.85 Å, where Tb had 6 Se at 2.86 to 2.91 Å.", "In HSE06 some of the charge is in a band at a charge of 0, so that state is left out.", "These further numbers aren't settled. A state at a charge of 0 isn't counted, since some of the charge is in a band. If it is counted, then by HSE06's own states, at 0 and −1, (0/−1) lies 0.04 eV inside the valence band. The energy of so spread a hole depends on the cell. At its one k-point, the perfect crystal's highest filled level lies 0.31 eV below the valence-band top, and the hole gains up to 0.11 eV by exchange with itself."], "on_the_method": {"known_error": "Only two deep acceptors' levels were checked, which were 0.06 and 0.13 eV deeper than measured."}}, "run_times": {"this_property": ["Our DFT code, r²SCAN single point (8 atoms, 48 k-points): 22 s on 4 vCPUs (Intel Xeon).", "Our DFT code, HSE06 single point with band energies (8 atoms, 105 k-points, bands at 3 k-points): 94 s on 16 vCPUs (AMD EPYC).", "Our DFT code, r²SCAN single point with band energies (8 atoms, 108 k-points, bands at 4 k-points): 29 s on 4 vCPUs (Intel Xeon).", "Our DFT code, r²SCAN DFPT Γ-point phonons, permittivity and Born charges with their ground state (8 atoms, 128 k-points, 1,024-point k-mesh for the field's response in a reduced basis): 8.3 min on 16 vCPUs (Intel Xeon).", "pydefect, finite-size charge corrections, 9 runs: 2 s each on 4 vCPUs, summing to 18 s.", "Its runs, timed or not, include those on the perfect crystal, and the semilocal search for the defect's structures."]}}